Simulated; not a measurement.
{"material": "amorphous SiO₂/largely crystalline HfO₂ with an oxide layer of 50% V and 50% W", "family": "dipole layers between amorphous silica and largely crystalline hafnia", "design": {"dopant": "V", "codopant": "W", "share": 50}, "added_cations_1e14_per_cm2": {"V": 3.63, "W": 3.63}, "method": "Learned potentials made this structure. NEP89 quenched the two films, and PET-MAD relaxed them, and then, with every mass set to 25 u, melted the middle of the stack at 5000 K, held it at 3200 K for 4.5 ps, cooled it to 1400 K in 9 ps and then to 100 K, and relaxed it. r²SCAN at 500 eV (PAW, Γ point, dipole correction) then relaxed it for up to 12 steps, towards 0.12 eV/Å. Atoms tagged 0 stayed where the potentials put them, and those tagged 2 moved as one body. The undoped stacks' and crystalline oxides' values were calculated beforehand in the DFT code, with the same PAW files. A threshold shift is the vacuum step of a blank, which is the same stack with a layer of HfO₂, less this stack's. Each film's order is measured by the strongest Bragg peak of its outermost 12 cations, which is 1 in a perfect crystal. With only that many atoms, even a glass has a sizeable peak by chance. They are mostly atoms that are held during the melt, so either film can be less ordered nearer the layer. A cell counts only if a chain of bonds to oxygen joins the silica to the hafnia. By our own rule, a bond is within 1.25 times the sum of two covalent radii, or 3.1 Å for Ag, Cd, Hg, Tl, Pb, Bi and Po. This test wasn't applied to the blank's cells, or to those of the check against measurements.", "check_against_measurements": "This method missed its check: for six elements, differences between mean shifts were 0.32 V off, where 0.25 was allowed and predicting no change gives 0.44. That supports a large change's direction, and not its size. The other quantities are unchecked. No measured shift was compared for V. No measured shift was compared for W.", "limits": "There is no silicon channel, gate metal or fixed charge, and the layer was put at the interface by hand. The potentials have no explicit long-range electrostatics. PET-MAD's energies favour large dipoles more than r²SCAN's do, so it probably exaggerates differences between layers. The slab's free faces can set its gap. The melt's height is fixed by an assumed volume for each oxide, which the added thickness mostly repeats.", "zero_of_the_shifts": "The blank only adds HfO₂ to HfO₂, which should shift nothing, yet its vacuum step lies 0.26 ± 0.05 V from that of the stack with no layer, for an unknown cause. So the zero of these shifts is unsure by about that much, and those from the blank were mostly more negative than the measured ones. This layer's mean shift is negative from the blank and positive from the stack with no layer, so the calculation doesn't show which way it moves a threshold.", "threshold_shift_of_all_cells_V": {"mean": -0.227, "standard_error": 0.069, "cells": 107, "mean_from_the_stack_with_no_layer": 0.031}, "r2SCAN": {"vacuum_step_hafnia_less_silica_eV": -1.185, "slab_gap_eV": 2.03, "highest_filled_state_shares": {"Si": 0.0, "O": 0.96, "Hf": 0.04, "W": 0.0, "V": 0.0}, "lowest_empty_state_shares": {"Si": 0.0, "O": 0.26, "Hf": 0.03, "W": 0.01, "V": 0.7}, "threshold_shift_V": -0.593, "largest_force_left_eV_per_angstrom": 0.095, "dopants": {"V": {"effective_coordination_number": 3.69, "oxygen_bond_angstrom": 1.7, "share_of_its_oxygens_on_Si": 0.07, "share_of_its_oxygens_on_Hf": 0.73}, "W": {"effective_coordination_number": 4.14, "oxygen_bond_angstrom": 1.816, "share_of_its_oxygens_on_Si": 0.06, "share_of_its_oxygens_on_Hf": 0.75}}, "strongest_Bragg_peak_of_the_outermost": {"Hf": 1.0, "Si": 0.52}, "fewest_bonds_to_cut_to_part_the_films": 4, "Si_O_Si_bridges": 46, "oxygens_on_one_Si": 4, "O_O_bonds": 0}, "structure_from_the_learned_potentials": {"cell_angstrom": [10.5, 10.5, 31.0], "elements": "Si O O Si O O O O O O O O O O Si O O O O Si O Si O Si O O O Si O O Si O Si Si O O O O O Si O O Si Si Si Si Si O O O O O O Si Si O O O Si Si Si Si O O O O O O Si Si O O O O O Hf O O Hf Hf O O O Hf Hf O Hf O Hf O O Hf O O O O O O O O O O Hf Hf O Hf O Hf Hf Hf O O Hf O O O O O O O O Hf O O O O O O Hf O O Hf O Hf Hf O Hf O Hf Hf Hf O O O W W O O O V V O V O O O O O O O O O O V W O O O O O O W O O", "tags": "011000001100101101111111010100100110011011101011111001101100001100000110122221121212221222111222221221211121111121112211121121211222111122212122111111111111111111111111111111", "positions_angstrom": [[5.218, 5.362, 8.262], [1.291, 6.342, 11.944], [8.143, 3.733, 9.671], [4.324, 3.213, 6.373], [1.137, 1.319, 6.188], [6.629, 0.207, 6.391], [0.399, 10.289, 8.343], [4.559, 6.758, 7.703], [1.762, 5.445, 9.464], [1.68, 1.512, 12.201], [2.836, 3.386, 5.731], [2.194, 7.564, 6.918], [0.913, 8.063, 10.07], [7.838, 1.337, 8.508], [1.655, 3.786, 9.416], [9.778, 5.938, 10.264], [4.456, 1.588, 6.501], [9.111, 9.34, 10.055], [6.29, 7.124, 11.713], [8.835, 10.221, 11.4], [5.493, 5.46, 9.809], [4.295, 9.948, 9.678], [3.373, 0.536, 10.441], [5.768, 2.87, 12.022], [0.028, 6.51, 5.77], [7.467, 9.616, 12.06], [10.154, 7.907, 7.924], [0.827, 6.47, 10.404], [5.563, 3.87, 5.497], [4.366, 4.037, 7.795], [1.012, 0.285, 13.049], [4.326, 9.26, 6.55], [7.028, 4.199, 6.198], [9.454, 4.629, 9.342], [6.23, 9.185, 17.106], [3.38, 8.829, 8.915], [7.637, 2.713, 6.407], [5.347, 9.236, 10.634], [4.298, 2.246, 12.266], [1.472, 2.885, 6.467], [2.974, 7.329, 13.8], [4.931, 9.026, 13.116], [3.473, 8.874, 13.851], [0.607, 7.782, 6.6], [2.667, 6.149, 12.756], [0.201, 0.11, 6.721], [6.079, 8.728, 11.987], [3.861, 6.105, 11.687], [8.704, 5.57, 15.071], [8.894, 8.162, 16.182], [2.239, 9.72, 13.19], [1.792, 2.91, 8.059], [9.182, 0.542, 6.41], [5.41, 5.827, 11.366], [7.774, 2.152, 9.908], [9.522, 5.233, 7.82], [6.306, 2.271, 10.62], [2.694, 3.156, 10.467], [10.381, 8.952, 9.156], [7.81, 1.194, 6.906], [5.103, 0.162, 6.943], [3.623, 8.076, 7.489], [0.092, 3.54, 9.753], [8.655, 1.288, 10.967], [5.194, 0.178, 8.55], [0.514, 9.245, 5.886], [6.644, 5.122, 7.494], [0.252, 3.848, 5.994], [9.777, 5.136, 6.232], [3.011, 1.829, 11.344], [5.968, 3.299, 16.03], [8.309, 4.967, 5.511], [1.395, 10.136, 19.484], [5.461, 8.471, 23.679], [5.462, 5.752, 23.494], [1.965, 7.007, 25.076], [1.964, 5.753, 23.494], [5.821, 3.085, 19.661], [9.154, 9.21, 20.667], [5.459, 1.751, 25.068], [3.33, 1.666, 21.193], [3.71, 0.458, 25.432], [7.227, 2.0, 21.977], [7.21, 9.589, 23.965], [0.212, 4.344, 23.982], [1.959, 3.226, 23.686], [1.948, 0.166, 21.332], [7.208, 2.898, 25.502], [8.958, 1.751, 25.07], [8.961, 3.23, 23.689], [0.128, 3.93, 21.942], [8.15, 9.984, 16.74], [9.773, 0.531, 17.286], [7.21, 8.153, 25.498], [1.955, 0.503, 23.481], [8.965, 5.757, 23.5], [8.958, 0.504, 23.481], [1.963, 8.473, 23.678], [3.765, 9.438, 21.759], [0.209, 2.898, 25.503], [5.46, 0.5, 23.48], [2.638, 6.534, 18.872], [3.711, 4.341, 23.974], [1.973, 3.37, 21.287], [0.722, 1.701, 21.208], [5.335, 2.526, 21.542], [3.713, 8.155, 25.497], [9.188, 4.527, 16.743], [0.629, 1.785, 16.173], [9.202, 2.228, 21.741], [6.68, 4.418, 21.643], [8.715, 3.386, 20.14], [5.462, 7.005, 25.077], [7.27, 9.24, 21.75], [8.967, 0.69, 20.168], [8.43, 6.169, 17.834], [7.208, 0.457, 25.437], [3.714, 5.71, 25.449], [3.818, 4.009, 21.881], [5.609, 8.248, 19.796], [10.21, 2.963, 17.687], [3.712, 9.59, 23.961], [0.34, 3.884, 15.383], [7.954, 0.381, 14.938], [7.212, 5.71, 25.455], [1.943, 4.006, 19.398], [8.962, 8.476, 23.687], [0.195, 9.658, 21.863], [8.708, 1.956, 18.542], [5.462, 3.225, 23.683], [0.219, 5.71, 25.458], [1.958, 1.751, 25.069], [7.359, 7.739, 13.924], [4.658, 10.335, 16.694], [6.741, 7.354, 18.119], [8.161, 6.294, 20.478], [0.213, 9.591, 23.963], [0.206, 0.456, 25.438], [8.964, 7.008, 25.083], [10.038, 7.445, 18.066], [7.211, 4.344, 23.98], [2.534, 2.71, 15.646], [3.709, 2.899, 25.498], [0.216, 8.154, 25.496], [5.412, 3.225, 17.797], [5.517, 9.394, 21.106], [5.863, 4.476, 12.143], [10.192, 10.162, 12.305], [6.767, 2.401, 13.266], [1.998, 9.699, 17.964], [2.017, 4.211, 15.144], [5.451, 0.973, 15.244], [2.162, 5.216, 18.168], [3.664, 9.308, 15.379], [0.494, 0.866, 14.466], [2.089, 0.594, 16.97], [8.464, 2.873, 15.616], [1.056, 8.48, 17.237], [6.377, 6.72, 16.265], [4.072, 4.328, 17.853], [10.343, 7.849, 19.916], [6.042, 5.671, 19.032], [2.462, 5.355, 16.284], [7.79, 7.015, 15.27], [6.999, 1.939, 15.007], [5.585, 0.45, 20.371], [2.555, 4.73, 13.548], [4.551, 1.682, 17.723], [7.204, 1.187, 17.462], [7.564, 3.772, 18.04], [8.313, 8.77, 18.663], [7.364, 4.831, 20.034], [0.382, 5.599, 17.715], [3.615, 9.315, 18.197]]}, "structure_after_r2SCAN": {"cell_angstrom": [10.5, 10.5, 31.0], "elements": "Si O O Si O O O O O O O O O O Si O O O O Si O Si O Si O O O Si O O Si O Si Si O O O O O Si O O Si Si Si Si Si O O O O O O Si Si O O O Si Si Si Si O O O O O O Si Si O O O O O Hf O O Hf Hf O O O Hf Hf O Hf O Hf O O Hf O O O O O O O O O O Hf Hf O Hf O Hf Hf Hf O O Hf O O O O O O O O Hf O O O O O O Hf O O Hf O Hf Hf O Hf O Hf Hf Hf O O O W W O O O V V O V O O O O O O O O O O V W O O O O O O W O O", "tags": "011000001100101101111111010100100110011011101011111001101100001100000110122221121212221222111222221221211121111121112211121121211222111122212122111111111111111111111111111111", "positions_angstrom": [[5.218, 5.362, 8.262], [1.264, 6.284, 11.97], [8.11, 3.712, 9.677], [4.324, 3.213, 6.373], [1.137, 1.319, 6.188], [6.629, 0.207, 6.391], [0.399, 10.289, 8.343], [4.559, 6.758, 7.703], [1.727, 5.415, 9.492], [1.672, 1.424, 12.264], [2.836, 3.386, 5.731], [2.194, 7.564, 6.918], [0.884, 8.036, 10.088], [7.838, 1.337, 8.508], [1.615, 3.758, 9.427], [9.748, 5.902, 10.281], [4.456, 1.588, 6.501], [9.1, 9.323, 10.048], [6.235, 7.076, 11.738], [8.807, 10.172, 11.41], [5.473, 5.433, 9.816], [4.288, 9.952, 9.672], [3.35, 0.514, 10.448], [5.751, 2.811, 12.06], [0.028, 6.51, 5.77], [7.453, 9.53, 12.075], [10.154, 7.907, 7.924], [0.792, 6.441, 10.43], [5.563, 3.87, 5.497], [4.366, 4.037, 7.795], [1.002, 0.172, 13.073], [4.326, 9.26, 6.55], [7.028, 4.199, 6.198], [9.421, 4.61, 9.335], [6.269, 9.085, 17.152], [3.38, 8.829, 8.915], [7.637, 2.713, 6.407], [5.335, 9.228, 10.626], [4.266, 2.212, 12.285], [1.472, 2.885, 6.467], [2.978, 7.22, 13.828], [4.912, 8.95, 13.116], [3.452, 8.775, 13.84], [0.607, 7.782, 6.6], [2.636, 6.048, 12.784], [0.201, 0.11, 6.721], [6.043, 8.683, 11.966], [3.821, 5.991, 11.705], [8.9, 5.438, 15.176], [8.97, 8.073, 16.251], [2.213, 9.583, 13.148], [1.792, 2.91, 8.059], [9.182, 0.542, 6.41], [5.377, 5.762, 11.382], [7.754, 2.127, 9.921], [9.522, 5.233, 7.82], [6.29, 2.229, 10.651], [2.614, 3.106, 10.505], [10.381, 8.952, 9.156], [7.81, 1.194, 6.906], [5.103, 0.162, 6.943], [3.623, 8.076, 7.489], [0.049, 3.501, 9.725], [8.613, 1.239, 10.985], [5.194, 0.178, 8.55], [0.514, 9.245, 5.886], [6.644, 5.122, 7.494], [0.252, 3.848, 5.994], [9.777, 5.136, 6.232], [2.973, 1.787, 11.375], [6.024, 3.131, 16.171], [8.309, 4.967, 5.511], [1.594, 9.959, 19.632], [5.622, 8.241, 23.848], [5.623, 5.522, 23.663], [2.126, 6.777, 25.245], [2.124, 5.523, 23.663], [5.967, 2.889, 19.81], [9.305, 9.026, 20.807], [5.62, 1.521, 25.236], [3.474, 1.467, 21.359], [3.87, 0.228, 25.601], [7.385, 1.804, 22.148], [7.371, 9.359, 24.133], [0.372, 4.114, 24.151], [2.12, 2.996, 23.854], [2.1, -0.034, 21.503], [7.369, 2.669, 25.671], [9.119, 1.521, 25.239], [9.122, 3.0, 23.858], [0.281, 3.718, 22.106], [8.182, 9.867, 16.824], [9.858, 0.349, 17.367], [7.371, 7.923, 25.667], [2.116, 0.273, 23.65], [9.126, 5.528, 23.669], [9.119, 0.274, 23.65], [2.124, 8.243, 23.847], [3.924, 9.235, 21.919], [0.37, 2.668, 25.672], [5.62, 0.27, 23.649], [2.762, 6.342, 18.929], [3.872, 4.111, 24.143], [2.128, 3.168, 21.456], [0.876, 1.493, 21.379], [5.493, 2.319, 21.705], [3.874, 7.925, 25.666], [9.278, 4.364, 16.847], [0.734, 1.576, 16.25], [9.36, 2.032, 21.906], [6.84, 4.223, 21.788], [8.852, 3.15, 20.289], [5.623, 6.775, 25.246], [7.407, 9.027, 21.896], [9.144, 0.48, 20.298], [8.502, 6.037, 17.864], [7.369, 0.227, 25.606], [3.875, 5.48, 25.618], [3.974, 3.802, 22.049], [5.71, 8.128, 19.884], [10.313, 2.776, 17.75], [3.873, 9.36, 24.129], [0.444, 3.657, 15.482], [7.98, 0.285, 15.029], [7.373, 5.48, 25.623], [2.039, 3.85, 19.566], [9.123, 8.246, 23.855], [0.34, 9.434, 22.015], [8.856, 1.768, 18.68], [5.622, 2.996, 23.852], [0.38, 5.481, 25.626], [2.119, 1.521, 25.238], [7.551, 7.518, 13.951], [4.654, 10.18, 16.724], [6.807, 7.213, 18.175], [8.469, 5.979, 20.622], [0.374, 9.362, 24.131], [0.367, 0.227, 25.606], [9.125, 6.778, 25.252], [10.102, 7.299, 18.127], [7.372, 4.114, 24.148], [2.632, 2.464, 15.586], [3.87, 2.669, 25.667], [0.377, 7.924, 25.665], [5.534, 2.996, 17.959], [5.66, 9.213, 21.246], [5.856, 4.419, 12.161], [10.155, 10.114, 12.33], [6.726, 2.327, 13.323], [2.088, 9.517, 18.073], [2.105, 3.996, 15.19], [5.499, 0.858, 15.337], [2.251, 5.007, 18.284], [3.651, 9.241, 15.358], [0.542, 0.675, 14.542], [2.211, 0.442, 17.1], [8.482, 2.79, 15.649], [1.107, 8.354, 17.315], [6.488, 6.61, 16.305], [4.203, 4.114, 18.03], [10.476, 7.726, 19.953], [6.23, 5.55, 19.207], [2.57, 5.067, 16.398], [7.944, 6.863, 15.338], [7.026, 1.844, 15.063], [5.729, 0.295, 20.561], [2.516, 4.637, 13.597], [4.656, 1.464, 17.873], [7.32, 1.072, 17.63], [7.712, 3.609, 18.183], [8.363, 8.584, 18.757], [7.525, 4.62, 20.174], [0.474, 5.44, 17.818], [3.691, 9.052, 18.202]]}, "notes_on_the_results": {"note": "This is one small cell. Its step scatters from cell to cell by 0.6 to 1.2 V, depending on the layer, so only the mean of many is a prediction. A state's shares are as the DFT code divides it among the atoms, and another division would give other shares. In 26 of the 107 cells in the mean, cutting 3 bonds or fewer would part the two films. The other 81 have a mean shift of −0.27 ± 0.08 V."}, "run_times": ["melt and quench of 2 cells with the learned potential PET-MAD, 64 runs (174 atoms): 2,150 to 5,982 s each on 4 vCPUs (AMD EPYC, Intel Xeon).", "r²SCAN relaxation, 128 runs (174 atoms): 134 to 1,128 s each on 16 vCPUs (AMD EPYC, Intel Xeon).", "HSE06 single point (174 atoms): 727 s on 16 vCPUs (AMD EPYC)."]}